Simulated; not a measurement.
{"formula": "Rb2AuH", "space_group": "Cmcm", "property": "orbital make-up of the electronic states", "method": {"name": "r²SCAN+rVV10, with Löwdin's projections of the states", "program": "our DFT code", "known_error": "In our tests on 61 crystals, our DFT code and VASP agreed within 0.05 eV on a centre and 1 point on a share nine times in ten, but another choice of orbitals often changes a share by 10 to 60% of itself, and typically moves a centre by 0.1 eV, or by 0.3 for an early metal's d and 0.7 for a metal's p."}, "notes": ["Our DFT code projects the states on free atoms' orbitals, made orthogonal by Löwdin's method, and our own script averages over energy, so counts and shares are approximate.", "A shell's centre is the mean energy of the middle 80% of its filled states, over all its element's atoms, and its marks are the means around their 10% and 90% points. Its count includes its share of the bonds, so a formally empty shell has one too.", "Energies are from the valence-band top, and states are counted down to −12 eV, or −17 for Rb 4p. A shell may have gaps between its marks, so its centre is a mean and needn't be a level. Weight in a distant band can pull a mark far out, and the centre too.", "The shares of the highest filled and the lowest empty state are means over any states that are degenerate with them. Those within 0.3 eV can differ, since a flatter band nearby can outweigh that state.", "These states are calculated without spin–orbit coupling, which would split Au 5d and Rb 4p."], "caution": "Some of these results are doubtful; see the notes after them.", "values": {"filled_shells": {"Rb 4p": {"electrons_per_atom": 6.0, "centre_eV": -11.89, "lower_mark_eV": -12.2, "upper_mark_eV": -11.5}, "Au 5d": {"electrons_per_atom": 9.9, "centre_eV": -3.17, "lower_mark_eV": -4.0, "upper_mark_eV": -2.3}, "H 1s": {"electrons_per_atom": 1.6, "centre_eV": -1.84, "lower_mark_eV": -2.2, "upper_mark_eV": -1.7}}, "shares_within_0.3_eV_of_the_valence_band_top_percent": {"Au 5d": 3, "H 1s": 2, "the rest": 94}, "shares_within_0.3_eV_of_the_conduction_band_bottom_percent": {"H 1s": 5, "Au 5d": 1, "the rest": 94}, "shares_of_the_highest_filled_state_percent": {"H 1s": 2, "Au 5d": 1, "the rest": 96}, "shares_of_the_lowest_empty_state_percent": {"H 1s": 5, "the rest": 95}}, "structure": {"cell": {"a": 4.561, "b": 24.246, "c": 4.61}, "sites": [["Rb", "4c", 0, 0.074, 0.25], ["Rb", "4c", 0, 0.3108, 0.25], ["Au", "4c", 0, 0.4643, 0.25], ["H", "4c", 0, 0.1926, 0.25]], "relaxed_in": "r²SCAN+rVV10", "starting_structure": "a calculated one from the Alexandria database"}, "ground_state": {"method": "r²SCAN+rVV10", "program": "our DFT code", "energy_above_hull_meV_per_atom": 30, "magnetic_order": "none"}, "notes_on_the_results": {"notes": ["The highest energy at which Rb 4p holds most of the states is −11.50 eV, and the next band begins 6.75 eV above that.", "The rest of the states lies in shells that aren't named, such as most elements' outer s, or in no orbital, as between the atoms. At the valence-band top and conduction-band bottom it is so large that the named shells are a poor description. Most metals' empty p shells aren't projected on, so their neighbours' counts and shares take in part of that weight.", "The remaining notes are on the crystal's structure and ground state.", "At its size, the gap in r²SCAN+rVV10 is typically 20 to 40% too narrow, by our tests, and can be under half the real one."]}, "run_times": {"this_property": ["Our DFT code, r²SCAN+rVV10 single point with density of states (8 atoms, 7×7×7 k-mesh, 2,028-point k-mesh for the density of states): 25 s on 16 vCPUs (AMD EPYC)."]}}